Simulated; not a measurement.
{"formula": "LuVO4", "space_group": "I4_1/amd", "property": "the gap in a hybrid made for molecules, with unscreened exchange at long range", "method": {"name": "a long-range corrected hybrid, starting from the crystal as relaxed in r²SCAN", "program": "dft", "settings": {"hybrid": "CAM-B3LYP"}, "run_in": "CAM-B3LYP", "as_run": ["The DFT code calculated the crystal as relaxed in r²SCAN, with no atom moved, in CAM-B3LYP, which has 19% exact exchange at short range and 65% at long range, with parameters fitted to molecules."], "in_general": "CAM-B3LYP (Yanai et al., 2004) and LC-ωPBE (Vydrov and Scuseria, 2006) lack a crystal's screening. Spin–orbit coupling and zero-point motion are left out. Allowing for those, in our tests CAM-B3LYP's gaps were 1 to 3 eV too wide in semiconductors and main-group oxides, and LC-ωPBE's 4 to 5, reaching 5 and 7 with partly filled d shells. CAM-B3LYP was within about 1 eV in alkali halides and alkaline-earth fluorides. The DFT code gives the levels and the moments. Our own scripts find the band edges, taking levels between the k-mesh's points from a like hybrid of shorter range."}, "notes": ["The DFT code calculated the crystal as relaxed in r²SCAN, with no atom moved, in CAM-B3LYP, which has 19% exact exchange at short range and 65% at long range, with parameters fitted to molecules."], "values": {"band_gap_by_CAM-B3LYP_in_eV": 7.61}, "structure": {"origin_choice": 2, "cell": {"a": 7.016, "c": 6.215}, "sites": [["Lu", "4a", 0, 0.75, 0.125], ["V", "4b", 0, 0.25, 0.375], ["O", "16h", 0, 0.0631, 0.1996]], "relaxed_in": "r²SCAN", "starting_structure": "a measured one from the Crystallography Open Database"}, "notes_on_the_results": {"notes": ["Band gap (CAM-B3LYP): 7.61 eV, direct, at Γ. r²SCAN's own gap is 3.32 eV, and direct."]}, "run_times": {"this_calculation": ["CAM-B3LYP single point (12 atoms, 32 k-points): 13 s on 16 vCPUs (AMD EPYC)."]}}